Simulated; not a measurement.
{"formula": "Dy2Pd2Pb", "space_group": "P4/mbm", "property": "optical response and colour of a metal", "method": {"name": "r²SCAN", "program": "our DFT code", "known_error": "In our tests on 21 metals, its reflectance near 633 nm missed the measured one by 4 percentage points in the median, but by 19 to 28 in copper, TiN and AuAl₂, and in an earlier test by 38 in VN."}, "notes": ["The spectrum is that of independent particles, without local fields or spin–orbit coupling. The free electrons' damping isn't calculated, but taken as 0.1 eV. The transitions between bands are smeared by 0.1 eV, and their lifetimes, which would smooth peaks and dips, are left out.", "A reflectance is a flat surface's at normal incidence, and the colour is that of its mirror reflection in daylight. They and ε are means over polarisations. The film is free-standing and has that mean ε, and the sunlight is AM1.5G. The sphere is far smaller than the wavelength, and a value for a range is a mean over photon energy. The dip is the lowest clear local minimum from 390 to 750 nm, and its place is only rough.", "The 4f electrons of Dy are held in the core, so every transition from or to them is missing.", "The lowest plasmon is taken as the first energy at which ε₁ rises through zero with an ε₂ under 2, or under 5 if that zero is sharp. The strongest peak of energy loss can lie far higher. Over 8 eV ε₁ often grazes zero, so the plasmon can be many eV wide, and another zero could have counted. Its energy hasn't been tested against measurement.", "The remaining notes are on the crystal's structure and ground state.", "Dy is calculated as trivalent, with its 4f electrons held in the core, so their moment and levels are left out. Its PAW file is pslibrary's, regenerated with an added f projector that was set by agreement with VASP.", "The ground state's values with spin–orbit coupling are our DFT code's without it, plus the changes that VASP finds in r²SCAN, since our DFT code can't add it with our PAW files that hold 4f electrons in the core."], "structure": {"cell": {"a": 7.819, "c": 3.623}, "sites": [["Dy", "4g", 0.1722, 0.6722, 0], ["Pd", "4h", 0.3749, 0.8749, 0.5], ["Pb", "2b", 0, 0, 0.5]], "relaxed_in": "r²SCAN", "starting_structure": "a measured one from the Crystallography Open Database"}, "values": {"unscreened_plasma_energy_of_free_electrons_eV": 4.35, "least_unscreened_plasma_energy_over_polarisations_eV": 3.66, "polarisation_of_plasmon_and_onset": "along c", "lowest_plasmon_eV": 11.42, "interband_onset_eV": null, "reflectance_percent": {"450 nm": 52, "550 nm": 49, "633 nm": 51, "650 nm": 51}, "permittivity_at_633_nm": {"ε1": 0.22, "ε2": 18}, "dip_in_reflectance": {"wavelength_nm": 540, "reflectance_percent": 49}, "interband_ε2": {"0.5 eV": 48, "0.75 eV": 46, "1 eV": 40, "1.25 eV": 23, "1.5 eV": 18, "2 eV": 17, "3 eV": 15, "5 eV": 6.6}, "colour_CIELAB": {"L*": 76, "a*": 2, "b*": -2, "C*": 3}, "sunlight_absorbed_by_an_opaque_piece_percent": 41, "daylight_through_a_10_nm_film_percent": 26, "width_of_hyperbolic_range_eV": 0.0, "absorption_of_a_small_sphere_in_water_um2_per_um3": {"400 to 700 nm": 15, "700 to 1350 nm": 6.1}, "mean_interband_ε2_from_800_to_2500_nm": 35}, "ground_state": {"method": "r²SCAN", "program": "our DFT code", "energy_above_hull_meV_per_atom": 0, "magnetic_order_without_4f_moments": "none"}, "notes_on_the_results": {"notes": ["The free electrons' plasma energy is 4.35 eV (3.7 across c and 5.5 along c). The plasmon is given for light polarised along c, where the crystal conducts best. That polarisation's ε₁ first rises through zero at 1.82 eV, but with an ε₂ of 13 that is too damped to count as a plasmon. The lowest zero that is sharp, or has little loss, is the plasmon at 11.42 eV.", "For light polarised along c, the ε₂ of the transitions between bands is already over 1 at 0.3 eV, the lowest energy that is looked at, so no onset is given. A clear window, in which it stays under 1 just above the plasmon, is looked for only where the plasmon lies under 5 eV.", "At 633 nm, depending on the polarisation, it reflects 53% across c and 49% along c, a contrast of 4 points.", "The absorption of a small sphere of it in water has no strong, clear peak between 0.5 and 5 eV, but rises to 77 μm² per μm³ by 5 eV. The sphere's plasmon needs ε₁ near −3.5 and a small ε₂.", "From 0.54 eV to 0.89 eV, ε₁ is negative for one polarisation and positive for another, and that is the widest of several such stretches. But to count as hyperbolic it has to be larger in size than ε₂ in both, and no such range is 0.05 eV wide. Within that stretch it comes nearest at 0.74 eV, where ε is 6.6 + 51i across c and −49 + 51i along c."]}, "run_times": {"this_property": ["Our DFT code, r²SCAN single point with independent-particle optics (10 atoms, 256 k-points, 103 empty bands): 24 min on 4 vCPUs (AMD EPYC)."]}}